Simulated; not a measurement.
{"formula": "Tm2ZnS4", "space_group": "Pnma", "property": "the gap in a hybrid whose exact exchange follows the crystal's screening at every distance", "method": {"name": "a range-separated dielectric-dependent hybrid, starting from the crystal as relaxed in r²SCAN", "program": "dft", "run_in": "DD-RSH-CAM", "in_general": "DD-RSH-CAM (Chen et al., 2018, Phys. Rev. Materials 2, 073803) has full exact exchange at short range, and at long range a share 1/ε∞, by r²SCAN. Elements beyond Ni bring spin–orbit coupling, except beside some lanthanides. Zero-point motion is omitted. On 37 semiconductors without O or Cu, at measured cells, its mean error was 0.16 eV, and plain HSE06's 0.22. Many oxides' gaps are 0.5 to 1 eV too wide. The DFT code gives the permittivity, the screening and the levels. Our own scripts fit the range, and find the band edges, taking levels between the k-mesh's points from a like hybrid of shorter range.", "caveats": ["Our PAW files hold the 4f electrons of Tm in the core, as those of a trivalent ion, so its 4f moments and levels are left out unless a method treats that shell by name."]}, "notes": ["The DFT code calculated the crystal as relaxed in r²SCAN, with no atom moved, and made its orbitals self-consistent in the dielectric-dependent hybrid DD-RSH-CAM. Here its share of exact exchange falls from 100% at short range to 18.2% at long range, and the rest is PBE's. The share is half way down when two electrons are 0.38 Å apart.", "The 4f electrons of Tm are held in the core, so this is the gap between the other bands, and any 4f level inside it is missed. The hybrid's stated error wasn't measured on such crystals.", "The DFT code can't include spin–orbit coupling with that core."], "structure": {"cell": {"a": 13.311, "b": 7.748, "c": 6.253}, "sites": [["Tm", "4a", 0, 0, 0], ["Tm", "4c", 0.2345, 0.25, 0.4962], ["Zn", "4c", 0.4084, 0.25, 0.912], ["S", "4c", 0.0707, 0.25, 0.7442], ["S", "4c", 0.4099, 0.25, 0.2761], ["S", "8d", 0.1681, 0.5121, 0.2436]], "relaxed_in": "r²SCAN", "starting_structure": "a measured one from the Crystallography Open Database"}, "values": {"band_gap_by_DD-RSH-CAM_in_eV": 3.9, "excess_of_the_least_direct_gap_over_the_band_gap_by_DD-RSH-CAM_in_eV": 0, "electronic_permittivity_by_r²SCAN": 5.49, "inverse_range_of_the_screening_in_Å⁻¹": 1.25}, "notes_on_the_results": {"notes": ["The share at long range is the inverse of the electronic permittivity, which by perturbation theory in r²SCAN is 5.49, the mean of the principal values 5.44, 5.50 and 5.53.", "The inverse range, μ = 1.25 Å⁻¹, is fitted to the screening, as calculated at 1470 wavevectors in the random-phase approximation on r²SCAN's bands.", "Band gap in DD-RSH-CAM, without spin–orbit coupling: 3.90 eV, direct, at Γ."]}, "run_times": {"this_calculation": ["r²SCAN DFPT permittivity and Born charges with their ground state (28 atoms, 24 k-points, 192-point k-mesh for the field's response in a reduced basis): 5.2 min on 16 vCPUs (AMD EPYC).", "RPA@r²SCAN dielectric matrix at one q-point with its ground state (28 atoms, 2 k-points, 2,690 empty bands, 100 eV screening cutoff): 7.5 min on 16 vCPUs (Intel Xeon).", "DD-RSH-CAM single point (28 atoms, 18 k-points): 2.3 min on 32 vCPUs (AMD EPYC).", "DD-RSH-CAM's screened stand-in single point with band energies (28 atoms, 18 k-points, bands at 5 k-points): 4.5 min on 32 vCPUs (AMD EPYC).", "Together these used 7.0 vCPU-hours."]}}